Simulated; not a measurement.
{"formula": "Sc3In", "space_group": "P6_3/mmc", "property": "relaxed structure and ground state", "method": {"name": "PBE0", "program": "dft", "in_general": "The crystal is relaxed with density functional theory in a plane-wave PAW code, using PBE0, a hybrid functional with a quarter of exact exchange, with spin. DFT starts from a learned potential's guess (PET-MAD or PET-OMat) where that lies near the starting structure, and from the starting structure too where the guess goes far. A few collinear magnetic orders are tried wherever a moment survives, and the relaxation keeps the starting symmetry unless such an order lowers it. All this is at 0 K, for perfectly ordered crystals, without zero-point energy, spin–orbit coupling, a Hubbard U or long-range dispersion forces. Here r²SCAN relaxes each crystal first and searches its magnetic orders. PBE0 then relaxes it again on a coarser k-mesh, and its energy is corrected to the usual mesh by the change that r²SCAN shows between the two. In HSE06, where we tested it, that leaves an error of about 2 meV per atom in an insulator, and up to 20 in a metal. Where both functionals give a crystal no moments and a gap of over 0.15 eV, and r²SCAN shows that the coarser mesh displaces its structure, that is corrected in the same way.", "caveats": ["In a magnetic alloy or element, PBE0 has several states of the d orbitals, and one of lower symmetry may lie below this one. In our tests in HSE06 one did in four of eight such metals, by 0.04 to 0.21 eV per atom. Opposed spins can themselves lower the symmetry and reach such a state, so the difference between the two orders may be off by as much."]}, "notes": ["In a magnetic alloy or element, PBE0 has several states of the d orbitals, and one of lower symmetry may lie below this one. In our tests in HSE06 one did in four of eight such metals, by 0.04 to 0.21 eV per atom. Opposed spins can themselves lower the symmetry and reach such a state, so the difference between the two orders may be off by as much.", "PBE0 began from r²SCAN's result, and ran on a coarser k-mesh. Its energy is corrected to the usual mesh by the change that r²SCAN shows between the two, which in a metal leaves it uncertain by 5 to 20 meV per atom."], "structure": {"cell": {"a": 6.389, "c": 5.237}, "sites": [["Sc", "6h", 0.8308, 0.6616, 0.25], ["In", "2c", "1/3", "2/3", 0.25]], "relaxed_in": "PBE0", "starting_structure": "a measured one from the Crystallography Open Database", "before_relaxation": {"space_group": "P6_3/mmc", "cell": {"a": 6.421, "c": 5.183}, "sites": [["Sc", "6h", 0.833, 0.666, 0.25], ["In", "2c", "1/3", "2/3", 0.25]]}}, "values": {"volume_Å3_per_atom": 23.14, "density_g_per_cm3": 4.48, "formation_energy_eV_per_atom": -0.35, "band_gap_eV": 0.0, "magnetic_order": "ferromagnetic", "net_spin_moment_μB_per_formula_unit": 1.51, "largest_atomic_spin_moment_μB": 0.36}, "measured": ["Measured at an unlisted temperature: a = 6.421 Å and c = 5.183 Å (Compton and Matthias, Acta Crystallographica 15, 94, 1962; COD 2310365). The relaxed volume is the same. In the measured cell, the relaxed fractional coordinates put every atom within 0.03 Å of its measured place."], "notes_on_the_results": {"notes": ["Relaxed Sc₃In: space group P6_3/mmc, 8 atoms in the primitive cell, 23.14 Å³ per atom, 4.48 g/cm³", "Neighbours: Sc has 8 Sc (2 at 3.15, 4 at 3.22 and 2 at 3.24 Å) and 4 In at 3.19 Å [anticuboctahedron]. In has 12 Sc at 3.19 Å [anticuboctahedron].", "Formation energy: −0.350 eV per atom, from hcp Sc (space group P6_3/mmc, ferromagnetic in the lowest state that our search found in PBE0, unlike the real metal) and tetragonal In (space group I4/mmm).", "Magnetism: ferromagnetic, with a net moment of 1.51 μB per formula unit (μ₀M = 0.190 T). The moments within atomic spheres, whose radii are about 0.4 of each atom's shortest bond and so grow with it, are Sc 0.36, In −0.05 μB. r²SCAN searched the magnetic orders from ten collinear starts, and its best with opposed spins was then relaxed in PBE0 too. In PBE0 that lies 6.3 meV per Sc above parallel spins, give or take 27 on these k-meshes, which is too little to rank them. In r²SCAN itself, the best order with opposed spins lies 12.0 meV per Sc above parallel spins.", "r²SCAN had relaxed the crystal to 23.14 Å³ per atom.", "Band gap (PBE0): none, so it is a metal."]}, "run_times": {"this_calculation": ["r²SCAN single point, 11 runs: from 6 s (8 atoms, 252 k-points, light settings) to 50 s (8 atoms, 252 k-points, spin-polarised, light settings) on 4 vCPUs, summing to 3.0 min.", "r²SCAN single point, 6 runs (16 atoms, spin-polarised): from 7 s (126 k-points, light settings) to 62 s (252 k-points) on 16 vCPUs, summing to 2.4 min.", "r²SCAN relaxation (8 atoms, 252 k-points, spin-polarised, 5 steps): 30 s on 4 vCPUs (Intel Xeon 6975P-C).", "r²SCAN relaxation, 2 runs (16 atoms, 108 k-points, spin-polarised, 5 steps): 15 to 49 s each on 16 vCPUs.", "r²SCAN single point (8 atoms, 252 k-points, spin-polarised, light settings): 29 s on 4 vCPUs (AMD EPYC).", "r²SCAN single point (16 atoms, 126 k-points, spin-polarised, light settings): 47 s on 16 vCPUs (Intel Xeon).", "PBE0 single point, 2 runs (spin-polarised): 62 s (8 atoms, 80 k-points) and 24 min (16 atoms, 40 k-points) on 16 vCPUs.", "PBE0 relaxation, 2 runs (spin-polarised, 4 steps): 4.5 min (8 atoms, 80 k-points) and 76 min (16 atoms, 40 k-points) on 16 vCPUs.", "Together these used 29 vCPU-hours."]}}